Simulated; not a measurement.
{"formula": "AgMg2AlSe4", "space_group": "I-42m", "property": "lattice thermal conductivity", "of": {"temperature_K": 300}, "method": {"name": "the phonons' Boltzmann equation with three-phonon, four-phonon and isotope scattering, and wave-like tunnelling between branches, on forces from r²SCAN+rVV10", "program": "The DFT code, phono3py 4.13 and FourPhonon 1.3, with our own scripts for the force constants", "known_error": "In our test of r²SCAN near 300 K on 44 crystals that are bonded in three dimensions, it lay typically 13% above single crystals' measured values and 50% above polycrystals', and one in ten was off by a factor of 2."}, "notes": ["The crystal is taken as perfectly ordered, and any mixing of its elements on one kind of site, as in a solid solution, would usually lower the conductivity, and greatly if their masses differ widely.", "The conductivity is a mean over directions, for the perfect lattice as it is at 0 K, whether or not that survives to this temperature.", "The force constants were fitted to the forces in 140 randomly displaced supercells, with Born charges found by perturbation theory with r²SCAN.", "The strongest bonds set the cubic forces' share, which says little of a loosely held atom.", "The carriers' medians are weighted by the heat that each mode carries, and that of the free path needn't be the product of the other two. These medians follow whichever modes still carry the heat, so more scattering can raise them.", "Branches are counted from the lowest at each wavevector.", "The phonons' mesh has 1,210 wavevectors, and a listed mode's share of the heat is that of all its equivalent wavevectors together. The modes nearest Γ also stand for the longer waves that the mesh misses, so their shares, and those of the lowest frequencies, depend on the mesh. The four-phonon rates are sampled at random, so the lifetime and share of a mode that is scattered mostly that way can be far off.", "Tunnelling between branches is in the conductivity, and is left out of the shares of the heat and of the medians.", "The grains' walls are taken to scatter every phonon. The values by axis within one grain have the bulk crystal's tunnelling.", "Wavevectors q are in the reciprocal axes of the conventional cell.", "The remaining notes are on the crystal's structure and ground state.", "r²SCAN+rVV10 puts Cu's and Ag's filled d levels too high, so such a compound's gap is typically 0.6 to 1.1 eV too narrow, and can close."], "caution": "Some of these results are doubtful; see the notes after them.", "values": {"conductivity_W_per_m_K": 2.6, "conductivity_by_axis_W_per_m_K": {"a": 2.6, "b": 2.6, "c": 2.5}, "isotopically_pure_conductivity_W_per_m_K": 2.6, "conductivity_in_100_nm_grains_W_per_m_K": 1.5, "conductivity_by_axis_within_one_100_nm_grain_W_per_m_K": {"a": 1.4, "b": 1.4, "c": 1.5}, "frequency_below_which_heat_is_carried_in_100_nm_grains_cm-1": {"50%": 55, "90%": 115}, "percent_of_heat_by_the_lowest_three_branches_in_100_nm_grains": 45, "lattice_thermal_diffusivity_mm2_per_s": 1.7, "isochoric_heat_capacity_MJ_per_m3_K": 1.52, "heat_carriers": {"median_free_path_nm": 63, "median_speed_km_per_s": 1.9, "median_lifetime_ps": 32, "percent_of_heat_capacity_that_carries_half_the_heat": 0.46}, "frequency_below_which_heat_is_carried_cm-1": {"50%": 23, "90%": 100}, "percent_of_heat_by_frequency_cm-1": {"0 to 20": 37, "20 to 40": 29, "40 to 60": 8, "60 to 80": 9, "80 to 100": 8, "100 to 120": 5, "over 120": 5}, "percent_of_heat_by_branch": {"1": 36, "2": 24, "3": 8, "4": 6, "5": 5, "6": 4, "7 to 24": 17}, "modes_that_carry_the_most_heat": [{"branch": 1, "at": "q = (1/11, 0, 0)", "equivalent_wavevectors": 4, "frequency_cm-1": 11, "speed_km_per_s": 2.2, "lifetime_ps": 560, "percent_of_heat": 12.5}, {"branch": 2, "at": "q = (1/11, 0, 0)", "equivalent_wavevectors": 4, "frequency_cm-1": 12, "speed_km_per_s": 2.2, "lifetime_ps": 220, "percent_of_heat": 5.2}, {"branch": 1, "at": "q = (1/11, 0, 1/5)", "equivalent_wavevectors": 8, "frequency_cm-1": 12, "speed_km_per_s": 1.6, "lifetime_ps": 180, "percent_of_heat": 4.0}, {"branch": 2, "at": "q = (1/11, 0, 1/5)", "equivalent_wavevectors": 8, "frequency_cm-1": 20, "speed_km_per_s": 2.3, "lifetime_ps": 69, "percent_of_heat": 3.2}, {"branch": 1, "at": "q = (1/11, 1/11, 1/5)", "equivalent_wavevectors": 8, "frequency_cm-1": 16, "speed_km_per_s": 1.6, "lifetime_ps": 120, "percent_of_heat": 2.6}, {"branch": 1, "at": "q = (0, 0, 1/5)", "equivalent_wavevectors": 2, "frequency_cm-1": 14, "speed_km_per_s": 2.2, "lifetime_ps": 170, "percent_of_heat": 2.4}, {"branch": 2, "at": "q = (0, 0, 1/5)", "equivalent_wavevectors": 2, "frequency_cm-1": 14, "speed_km_per_s": 2.2, "lifetime_ps": 170, "percent_of_heat": 2.4}, {"branch": 3, "at": "q = (1/11, 0, 0)", "equivalent_wavevectors": 4, "frequency_cm-1": 21, "speed_km_per_s": 4.0, "lifetime_ps": 32, "percent_of_heat": 2.4}], "heat_capacity_weighted_anharmonic_linewidth_percent_of_frequency": 2.0, "cubic_forces_at_classical_thermal_displacements_percent_of_harmonic": 21, "four_phonon_percent_of_heat_carrying_phonons_scattering": 25, "tunnelling_percent_of_conductivity": 4}, "structure": {"cell": {"a": 5.972, "c": 11.287}, "sites": [["Ag", "2a", 0, 0, 0], ["Mg", "4d", 0, 0.5, 0.25], ["Al", "2b", 0, 0, 0.5], ["Se", "8i", 0.2305, 0.2305, 0.3775]], "relaxed_in": "r²SCAN+rVV10", "starting_structure": "a calculated one from the Alexandria database"}, "ground_state": {"method": "r²SCAN+rVV10", "program": "dft", "energy_above_hull_meV_per_atom": 10, "magnetic_order": "none"}, "notes_on_the_results": {"notes": ["The conductivity would be 37% higher without four-phonon scattering, and 1% lower in the relaxation-time approximation.", "Our own correction for the longest sound waves, which phono3py's mesh samples poorly, gives 16% of the conductivity.", "Tunnelling isn't calculated again for the mean values without four-phonon scattering, with one isotope of each element and in grains, but is held at 0.10 W/(m K).", "By the fitted force constants, the lowest optical mode at Γ is 45 cm⁻¹, moving the atoms mostly perpendicular to c, with 47% of its kinetic energy on Se, 42% on Ag and 11% on Mg; and the lowest mode of the waves that double the cell, at q = (1/2, 1/2, 0), is 36 cm⁻¹, moving the atoms mostly perpendicular to c, with 61% of its kinetic energy on Ag and 36% on Se. Under 40 cm⁻¹ the fit can be off by tens of cm⁻¹, and can hide a weak instability.", "A separate calculation of its harmonic spectrum, by frozen waves, found no imaginary mode at its own wavevectors."]}, "run_times": {"this_property": ["Drawing of randomly displaced supercells: 1 s on 4 vCPUs (AMD EPYC).", "r²SCAN+rVV10 single point, 116 runs: from 9 s (32 atoms, 2×2×2 k-mesh) to 24 s (24 atoms, 32 k-points) on 16 vCPUs (AMD EPYC), summing to 25 min.", "r²SCAN+rVV10 single point, 28 runs (24 atoms): from 16 s (9 k-points) to 29 s (12 k-points) on 4 vCPUs, summing to 10 min.", "r²SCAN DFPT permittivity and Born charges with their ground state (8 atoms, 75 k-points, further k-points of its own for the field's response): 30 s on 4 vCPUs (Intel Xeon Platinum 8488C).", "phono3py and FourPhonon, phonon Boltzmann transport with three-phonon scattering and randomly sampled four-phonon processes, after a fit of force constants to given forces (8 atoms, 1,210 three-phonon q-points): 2.7 min on 16 vCPUs (Intel Xeon).", "Together these used 8.0 vCPU-hours."]}}